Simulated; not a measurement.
{"formula": "Mg31ZnO32", "space_group": "Pm-3m", "property": "electric field gradients and quadrupole couplings", "method": {"name": "r²SCAN", "program": "dft", "known_error": "In our tests on 74 crystals, 83 quadrupole couplings of various elements lay typically 10% from the measured ones, and within 25% four times in five, though small ones can be far off."}, "notes": ["The gradients are for atoms at rest. Vzz is the tensor's principal value of largest size. A coupling is the size of eQVzz/h, for the isotope's tabulated quadrupole moment Q (Stone, IAEA, INDC(NDS)-0833, 2021). A site's number counts its element's sites in the structure's order.", "The remaining notes are on the crystal's structure and ground state.", "The gap in r²SCAN is typically 20 to 30% too narrow, by our tests."], "structure": {"cell": {"a": 8.413}, "sites": [["Mg", "1a", 0, 0, 0], ["Mg", "3c", 0, 0.5, 0.5], ["Mg", "3d", 0.5, 0, 0], ["Mg", "12i", 0, 0.2501, 0.2501], ["Mg", "12j", 0.5, 0.2501, 0.2501], ["Zn", "1b", 0.5, 0.5, 0.5], ["O", "6e", 0.2499, 0, 0], ["O", "6f", 0.2472, 0.5, 0.5], ["O", "8g", 0.2502, 0.2502, 0.2502], ["O", "12h", 0.2498, 0.5, 0]], "relaxed_in": "r²SCAN", "starting_structure": "a guess, made by putting other elements into another crystal's structure, and relaxing or resizing it with learned potentials"}, "values": {"sites": {"Mg1": {"Vzz_1e21_V_per_m2": 0.0}, "Mg2": {"Vzz_1e21_V_per_m2": -0.145, "asymmetry": 0.0, "Vzz_axis": "along ⟨100⟩ (towards a neighbouring O)", "isotope": "25Mg", "quadrupole_coupling_size_MHz": 0.698, "highest_NQR_line_MHz": 0.209}, "Mg3": {"Vzz_1e21_V_per_m2": 0.027, "asymmetry": 0.0, "Vzz_axis": "along ⟨100⟩ (towards a neighbouring O)", "isotope": "25Mg", "quadrupole_coupling_size_MHz": 0.129, "highest_NQR_line_MHz": 0.039}, "Mg4": {"Vzz_1e21_V_per_m2": 0.028, "asymmetry": 0.13, "Vzz_axis": "along ⟨100⟩ (towards a neighbouring O)", "isotope": "25Mg", "quadrupole_coupling_size_MHz": 0.134, "highest_NQR_line_MHz": 0.04}, "Mg5": {"Vzz_1e21_V_per_m2": 0.074, "asymmetry": 0.33, "Vzz_axis": "along ⟨110⟩", "isotope": "25Mg", "quadrupole_coupling_size_MHz": 0.355, "highest_NQR_line_MHz": 0.104}, "Zn": {"Vzz_1e21_V_per_m2": 0.0}, "O1": {"Vzz_1e21_V_per_m2": -0.033, "asymmetry": 0.0, "isotope": "17O", "quadrupole_coupling_size_MHz": 0.02, "highest_NQR_line_MHz": 0.006}, "O2": {"Vzz_1e21_V_per_m2": 1.8, "asymmetry": 0.0, "isotope": "17O", "quadrupole_coupling_size_MHz": 1.11, "highest_NQR_line_MHz": 0.334}, "O3": {"Vzz_1e21_V_per_m2": 0.049, "asymmetry": 0.0, "isotope": "17O", "quadrupole_coupling_size_MHz": 0.03, "highest_NQR_line_MHz": 0.009}, "O4": {"Vzz_1e21_V_per_m2": 0.029, "asymmetry": 0.57, "isotope": "17O", "quadrupole_coupling_size_MHz": 0.018, "highest_NQR_line_MHz": 0.005}}}, "ground_state": {"method": "r²SCAN", "program": "dft", "energy_above_hull_meV_per_atom": 3, "magnetic_order": "none"}, "run_times": {"this_property": ["r²SCAN single point with electric field gradients (64 atoms, 5×5×5 k-mesh): 25 s on 16 vCPUs (Intel Xeon)."]}}